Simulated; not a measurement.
{"formula": "YRhAs", "space_group": "P-62m", "property": "plasma frequency and Fermi velocity", "method": {"name": "r²SCAN", "program": "The DFT code and BoltzTraP2 26.3.1", "known_error": "In our tests on 28 metals, its plasma frequencies missed the measured ones by 13% in the median and were mostly too high, most of all in the magnets Fe and FeSn, at 1.7 and 2.6 times the measured."}, "notes": ["BoltzTraP2 interpolated the bands from 680 irreducible k-points. The sums over the Fermi surface are at 300 K, without spin–orbit coupling. The plasma frequency is Drude's, unscreened. All electrons are taken to have one mean free path λ, which isn't calculated. Correlations that make electrons heavier are left out."], "caution": "The crystal's structure or ground state is in some doubt; see the notes after the results.", "structure": {"cell": {"a": 6.851, "c": 4.062}, "sites": [["Y", "3f", 0.4156, 0, 0], ["Rh", "3g", 0.7593, 0, 0.5], ["As", "1a", 0, 0, 0], ["As", "2d", "1/3", "2/3", 0.5]], "relaxed_in": "r²SCAN", "starting_structure": "a calculated one from the Alexandria database"}, "values": {"plasma_frequency_eV": 2.83, "rms_fermi_velocity_1e5_m_per_s": 3.01, "resistivity_times_mean_free_path_1e-16_ohm_m2": 20.0, "lowest_plasma_frequency_eV": 2.26, "highest_plasma_frequency_eV": 3.71, "resistivity_times_mean_free_path_along_best_axis_1e-16_ohm_m2": 13.3, "resistivity_times_mean_free_path_along_worst_axis_1e-16_ohm_m2": 26.7}, "ground_state": {"method": "r²SCAN", "program": "dft", "energy_above_hull_meV_per_atom": 47, "magnetic_order": "none"}, "notes_on_the_results": {"notes": ["The plasma frequency is 2.26 eV in the ab plane and 3.71 along c, with a root mean square of 2.83. On their own k-mesh, these sums have 0.62 states per eV and atom at the Fermi level.", "The resistivity times λ is 26.7 × 10⁻¹⁶ Ω m² in the ab plane and 13.3 along c, with a harmonic mean of 20.0.", "The remaining notes are on the crystal's structure and ground state.", "Another structure of this formula, one built by analogy with a form of CeRhAs, in space group Pnma, lies 5 meV per atom below the crystal."]}, "run_times": {"this_property": ["r²SCAN single point with band energies, 2 runs (9 atoms, 360 k-points): 23 s (bands at 56 k-points) and 31 s (bands at 126 k-points) on 4 vCPUs (AMD EPYC).", "r²SCAN single point with band energies, 5 runs (9 atoms, 360 k-points): from 15 s (bands at 288 k-points) to 24 s (bands at 320 k-points) on 16 vCPUs (AMD EPYC), summing to 1.8 min.", "BoltzTraP2, band interpolation and Boltzmann transport, 4 runs (9 atoms): from 3 s (4 bands, 56 irreducible k-points) to 6 s (5 bands, 680 irreducible k-points) on 4 vCPUs (AMD EPYC), summing to 17 s.", "Together these used 34 vCPU-minutes."]}}